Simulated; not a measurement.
{"formula": "Ba2Al6O11", "space_group": "Pnnm", "property": "spin–orbit splittings at the band edges", "method": {"name": "r²SCAN with spin–orbit coupling", "program": "dft", "known_error": "In our tests on 11 semiconductors with no atom heavier than tellurium, r²SCAN's split-off energies were typically 5% under the measured ones (in Carrier and Wei, arXiv:cond-mat/0403409), while its gaps are usually too narrow, and its spin splittings have had only one test against measurement (Sakano et al., arXiv:1205.3005)."}, "notes": ["The bands, and so the gap, were made self-consistent with spin–orbit coupling, with no atom moved.", "The crystal has an inversion, which with time reversal keeps every level twofold, so no band's spins are split.", "Coordinates of k are in the reciprocal axes of the conventional cell.", "The remaining notes are on the crystal's structure and ground state.", "The gap in r²SCAN is typically 20 to 30% too narrow, by our tests."], "structure": {"cell": {"a": 4.923, "b": 22.766, "c": 8.483}, "sites": [["Ba", "4g", 0.0305, 0.1558, 0], ["Ba", "4g", 0.3936, 0.6386, 0], ["Al", "2a", 0, 0, 0], ["Al", "2c", 0, 0.5, 0], ["Al", "4e", 0, 0, 0.3327], ["Al", "8h", 0.011, 0.4274, 0.3194], ["Al", "8h", 0.1129, 0.2869, 0.2039], ["O", "4g", 0.0649, 0.2953, 0], ["O", "4g", 0.3274, 0.4579, 0], ["O", "4g", 0.3338, 0.0565, 0], ["O", "8h", 0.011, 0.3501, 0.3058], ["O", "8h", 0.0365, 0.7792, 0.2644], ["O", "8h", 0.1519, 0.9538, 0.1626], ["O", "8h", 0.1763, 0.5461, 0.1601]], "relaxed_in": "r²SCAN", "starting_structure": "a guess, made by putting other elements into another crystal's structure, and relaxing or resizing it with learned potentials"}, "values": {"r²SCAN_gap_without_the_coupling_eV": 4.99, "r²SCAN_gap_with_the_coupling_eV": 4.99, "valence_top_at": "near k = (0, 0.17, 0.5)", "conduction_bottom_at": "Γ", "valence_spin_splitting_meV": 0, "valence_spin_splitting_coefficient_α_eV_Å": 0, "conduction_spin_splitting_meV": 0, "conduction_spin_splitting_coefficient_α_eV_Å": 0}, "ground_state": {"method": "r²SCAN", "program": "dft", "energy_above_hull_meV_per_atom": 0, "magnetic_order": "none"}, "notes_on_the_results": {"notes": ["Without the coupling, neither edge is a threefold level that lies clear of the other bands, so no split-off energy is given."]}, "run_times": {"this_property": ["r²SCAN+SOC single point with band energies (76 atoms, 15 k-points, with a search for the band edges over many further k-points): 81 s on 16 vCPUs (AMD EPYC)."]}}